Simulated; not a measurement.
{"formula": "BaSrSiO4", "space_group": "P2_1/m", "property": "electric field gradients and quadrupole couplings", "method": {"name": "r²SCAN", "program": "dft", "known_error": "In our tests on 74 crystals, 83 quadrupole couplings of various elements lay typically 10% from the measured ones, and within 25% four times in five, though small ones can be far off."}, "notes": ["The gradients are for atoms at rest. Vzz is the tensor's principal value of largest size. A coupling is the size of eQVzz/h, for the isotope's tabulated quadrupole moment Q (Stone, IAEA, INDC(NDS)-0833, 2021). A site's number counts its element's sites in the structure's order.", "The remaining notes are on the crystal's structure and ground state.", "The gap in r²SCAN is typically 20 to 30% too narrow, by our tests."], "caution": "Some of these results are doubtful; see the notes after them.", "structure": {"cell": {"a": 5.589, "b": 5.797, "c": 7.3, "beta": 109.53}, "sites": [["Ba", "2e", 0.1864, 0.25, 0.4212], ["Sr", "2e", 0.3058, 0.25, 0.974], ["Si", "2e", 0.7273, 0.25, 0.8012], ["O", "2e", 0.8802, 0.25, 0.0357], ["O", "2e", 0.9228, 0.25, 0.6768], ["O", "4f", 0.4606, 0.5249, 0.2514]], "relaxed_in": "r²SCAN", "starting_structure": "a calculated one, made by putting other elements into a structure from the Materials Project or the Crystallography Open Database and relaxing it with the learned potential PET-OMat"}, "values": {"sites": {"Ba": {"Vzz_1e21_V_per_m2": -8.15, "asymmetry": 0.05, "isotope": "137Ba", "quadrupole_coupling_size_MHz": 46.5, "highest_NQR_line_MHz": 23.3}, "Sr": {"Vzz_1e21_V_per_m2": -7.05, "asymmetry": 0.44, "isotope": "87Sr", "quadrupole_coupling_size_MHz": 52.0, "highest_NQR_line_MHz": 8.53}, "Si": {"Vzz_1e21_V_per_m2": 0.46, "asymmetry": 0.85}, "O1": {"Vzz_1e21_V_per_m2": 3.26, "asymmetry": 0.19, "Vzz_axis": "towards a neighbouring Si", "isotope": "17O", "quadrupole_coupling_size_MHz": 2.02, "highest_NQR_line_MHz": 0.6}, "O2": {"Vzz_1e21_V_per_m2": 3.73, "asymmetry": 0.48, "Vzz_axis": "towards a neighbouring Si", "isotope": "17O", "quadrupole_coupling_size_MHz": 2.31, "highest_NQR_line_MHz": 0.665}, "O3": {"Vzz_1e21_V_per_m2": 3.09, "asymmetry": 0.37, "Vzz_axis": "towards a neighbouring Si", "isotope": "17O", "quadrupole_coupling_size_MHz": 1.91, "highest_NQR_line_MHz": 0.559}}}, "ground_state": {"method": "r²SCAN", "program": "dft", "energy_above_hull_meV_per_atom": 67, "magnetic_order": "none"}, "notes_on_the_results": {"notes": ["By Löwdin's projections, O1's p orbital along the axis of Vzz holds 1.64 electrons, and the two across it 1.73 each on average; O2's p orbital along the axis of Vzz holds 1.63 electrons, and the two across it 1.74 each on average; O3's p orbital along the axis of Vzz holds 1.65 electrons, and the two across it 1.72 each on average. These counts move charge from anions to cations, so they compare only between sites with like neighbours, and to about 0.03 electron. In our tests an imbalance of under 0.2 electron followed the gradient poorly.", "Where the asymmetry is near 1, Vzz's sign and axis say little.", "The remaining notes are on the crystal's structure and ground state.", "The crystal lies 67 meV per atom above another structure of this formula, one built by analogy with a form of SrPbSiO₄, in space group P2_12_12_1."]}, "run_times": {"this_property": ["r²SCAN single point with electric field gradients (14 atoms, 160 k-points): 18 s on 4 vCPUs (AMD EPYC).", "r²SCAN single point (14 atoms, 160 k-points): 24 s on 4 vCPUs (AMD EPYC).", "Together these used 2.8 vCPU-minutes."]}}